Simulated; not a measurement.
{"formula": "ZnIn2TeS3", "space_group": "P2/m", "property": "lattice thermal conductivity", "of": {"temperature_K": 600}, "method": {"name": "the phonons' Boltzmann equation with three-phonon, four-phonon and isotope scattering, and wave-like tunnelling between branches, on forces from r²SCAN+rVV10", "program": "The DFT code, phono3py 4.13 and FourPhonon 1.3, with our own scripts for the force constants", "known_error": "In our test of r²SCAN+rVV10 near 300 K on 14 crystals of layers or chains, and none of molecules, it was typically a factor of 1.4 from the measured value, and mostly too high."}, "notes": ["Te and S are ordered here on sites with like surroundings, over which a real sample may mix them at random. The conductivity is the ordered model's. Scattering by disorder is left out, so the disordered alloy's may be several times lower, above all where it mixes unlike masses.", "The conductivity is a mean over directions, for the perfect lattice as it is at 0 K, whether or not that survives to this temperature.", "The force constants were fitted to the forces in 100 randomly displaced supercells, with Born charges found by perturbation theory with r²SCAN.", "Across weak bonds the value is the least sure: in three layered crystals, other random supercells moved it by 11 to 24%, and the ratio of the best direction to the worst by up to 37%.", "The strongest bonds set the cubic forces' share, which says little of a loosely held atom.", "The carriers' medians are weighted by the heat that each mode carries, and that of the free path needn't be the product of the other two. These medians follow whichever modes still carry the heat, so more scattering can raise them.", "The carriers' speed along a direction is only its part that way, and the figures that name no direction are of the mean.", "Branches are counted from the lowest at each wavevector.", "The phonons' mesh has 585 wavevectors, and a listed mode's share of the heat is that of all its equivalent wavevectors together. The modes nearest Γ also stand for the longer waves that the mesh misses, so their shares, and those of the lowest frequencies, depend on the mesh. The four-phonon rates are sampled at random, so the lifetime and share of a mode that is scattered mostly that way can be far off.", "Tunnelling between branches is in the conductivity, and is left out of the shares of the heat and of the medians.", "An element's sites are numbered in the order in which the structure lists them.", "Wavevectors q are in the reciprocal axes of the conventional cell.", "The values leave out spin–orbit coupling.", "The remaining notes are on the crystal's structure and ground state.", "The gap in r²SCAN+rVV10 is typically 20 to 30% too narrow, by our tests.", "With spin–orbit coupling a gap in r²SCAN+rVV10 is usually too narrow, so it needn't be nearer the real one than the gap without."], "caution": "Some of these results are doubtful; see the notes after them.", "values": {"conductivity_W_per_m_K": 2.0, "conductivity_by_axis_W_per_m_K": {"a": 2.4, "b": 2.9, "c": 0.81}, "principal_conductivities_W_per_m_K": [0.63, 2.4, 2.9], "isotopically_pure_conductivity_W_per_m_K": 2.0, "conductivity_in_100_nm_grains_W_per_m_K": 1.4, "conductivity_by_axis_within_one_100_nm_grain_W_per_m_K": {"a": 1.7, "b": 2.2, "c": 0.5}, "frequency_below_which_heat_is_carried_in_100_nm_grains_cm-1": {"50%": 40, "90%": 88}, "percent_of_heat_by_the_lowest_three_branches_in_100_nm_grains": 53, "lattice_thermal_diffusivity_mm2_per_s": 1.2, "isochoric_heat_capacity_MJ_per_m3_K": 1.6, "heat_carriers": {"median_free_path_nm": 32, "median_speed_km_per_s": 1.8, "median_lifetime_ps": 17, "percent_of_heat_capacity_that_carries_half_the_heat": 0.9}, "heat_carriers_along_the_best_direction": {"median_speed_km_per_s": 1.6, "median_lifetime_ps": 13, "percent_of_heat_capacity_that_carries_half_the_heat": 0.8}, "heat_carriers_along_the_worst_direction": {"median_speed_km_per_s": 1.3, "median_lifetime_ps": 39, "percent_of_heat_capacity_that_carries_half_the_heat": 0.06}, "frequency_below_which_heat_is_carried_cm-1": {"50%": 35, "90%": 75}, "percent_of_heat_by_frequency_cm-1": {"0 to 20": 21, "20 to 40": 40, "40 to 60": 24, "60 to 80": 6, "80 to 100": 4, "100 to 120": 1, "over 120": 5}, "percent_of_heat_by_branch": {"1": 18, "2": 27, "3": 17, "4": 12, "5": 7, "6": 4, "7 to 42": 16}, "modes_that_carry_the_most_heat": [{"branch": 3, "at": "q = (1/9, 0, −1/9)", "equivalent_wavevectors": 2, "frequency_cm-1": 22, "speed_km_per_s": 4.0, "lifetime_ps": 48, "percent_of_heat": 3.1}, {"branch": 2, "at": "q = (0, 1/13, 1/5)", "equivalent_wavevectors": 4, "frequency_cm-1": 17, "speed_km_per_s": 2.5, "lifetime_ps": 40, "percent_of_heat": 1.9}, {"branch": 4, "at": "q = (1/9, 1/13, 4/45)", "equivalent_wavevectors": 4, "frequency_cm-1": 35, "speed_km_per_s": 3.6, "lifetime_ps": 19, "percent_of_heat": 1.8}, {"branch": 2, "at": "q = (0, 0, 1/5)", "equivalent_wavevectors": 2, "frequency_cm-1": 9, "speed_km_per_s": 1.8, "lifetime_ps": 150, "percent_of_heat": 1.8}, {"branch": 2, "at": "q = (0, 1/13, 0)", "equivalent_wavevectors": 2, "frequency_cm-1": 16, "speed_km_per_s": 2.6, "lifetime_ps": 52, "percent_of_heat": 1.7}, {"branch": 4, "at": "q = (1/9, 1/13, −1/9)", "equivalent_wavevectors": 4, "frequency_cm-1": 36, "speed_km_per_s": 3.4, "lifetime_ps": 19, "percent_of_heat": 1.6}, {"branch": 3, "at": "q = (1/9, 0, 4/45)", "equivalent_wavevectors": 2, "frequency_cm-1": 24, "speed_km_per_s": 3.8, "lifetime_ps": 27, "percent_of_heat": 1.5}, {"branch": 1, "at": "q = (1/9, 0, −1/9)", "equivalent_wavevectors": 2, "frequency_cm-1": 9, "speed_km_per_s": 2.0, "lifetime_ps": 85, "percent_of_heat": 1.4}], "heat_capacity_weighted_anharmonic_linewidth_percent_of_frequency": 4.8, "cubic_forces_at_classical_thermal_displacements_percent_of_harmonic": 28, "four_phonon_percent_of_heat_carrying_phonons_scattering": 16, "tunnelling_percent_of_conductivity": 9}, "structure": {"cell": {"a": 6.845, "b": 4.012, "c": 13.492, "beta": 106.49}, "sites": [["Zn", "2m", 0.1824, 0, 0.7156], ["In", "1a", 0, 0, 0], ["In", "1e", 0.5, 0.5, 0], ["In", "2n", 0.3492, 0.5, 0.3003], ["Te", "2m", 0.2031, 0, 0.3965], ["S", "2m", 0.2736, 0, 0.898], ["S", "2n", 0.2227, 0.5, 0.1046], ["S", "2n", 0.2825, 0.5, 0.6571]], "relaxed_in": "r²SCAN+rVV10", "starting_structure": "a calculated one, made by putting other elements into a structure from the Materials Project or the Crystallography Open Database and relaxing it with the learned potential PET-OMat"}, "ground_state": {"method": "r²SCAN+rVV10", "program": "dft", "energy_above_hull_meV_per_atom": 44, "magnetic_order": "none"}, "notes_on_the_results": {"notes": ["The direction of the lowest principal value lies 2° from the normal to a and b.", "The conductivity would be 20% higher without four-phonon scattering, and 3% lower in the relaxation-time approximation.", "Our own correction for the longest sound waves, which phono3py's mesh samples poorly, gives 11% of the conductivity.", "The grains' walls are taken to scatter every phonon. The conductivity in grains includes 0.17 W/(m K) of tunnelling, which was calculated again with the walls' scattering added to the modes' widths. The values by axis within one grain include tunnelling.", "Tunnelling isn't calculated again for the mean values without four-phonon scattering and with one isotope of each element, but is held at 0.17 W/(m K).", "By the fitted force constants, the lowest optical mode at Γ is 29 cm⁻¹, moving the atoms mostly along a, with 36% of its kinetic energy on Te, 36% on In (36% on In3) and 18% on Zn; and the lowest mode of the waves that double the cell, at q = (0, 0, 1/2), is 9 cm⁻¹, moving the atoms mostly along a, with 50% of its kinetic energy on In (20% on In3 and 15% on In2), 20% on S, 20% on Te and 11% on Zn. Under 40 cm⁻¹ the fit can be off by tens of cm⁻¹, and can hide a weak instability. A mode can be low because its atoms are heavy, so these shares needn't show which atom is held most loosely.", "At 600 K its phonons are strongly damped. Heat then also shifts their frequencies, which is left out, and can change the value by a third or more.", "A separate calculation of its harmonic spectrum, by frozen waves, found no imaginary mode at its own wavevectors.", "The remaining notes are on the crystal's structure and ground state.", "The crystal's relaxation moved far from the starting structure."]}, "run_times": {"this_property": ["Drawing of randomly displaced supercells: 2 s on 4 vCPUs (AMD EPYC).", "r²SCAN+rVV10 single point, 81 runs: from 19 s (42 atoms, 2×2×2 k-mesh) to 2.0 min (70 atoms, 2×2×2 k-mesh) on 4 vCPUs, summing to 59 min.", "r²SCAN+rVV10 single point, 16 runs: from 6 s (56 atoms, 4 k-points) to 40 s (70 atoms, 16 k-points) on 16 vCPUs, summing to 4.4 min.", "r²SCAN+rVV10 single point, 7 runs: from 3 s (56 atoms, 2×2×2 k-mesh) to 4 s (70 atoms, 16 k-points) on one H100 GPU, summing to 22 s.", "r²SCAN DFPT permittivity and Born charges with their ground state (14 atoms, 64 k-points, 216-point k-mesh for the density and further k-points of its own for the field's response): 4.2 min on 16 vCPUs (Intel Xeon).", "phono3py and FourPhonon, phonon Boltzmann transport with three-phonon scattering and randomly sampled four-phonon processes, after a fit of force constants to given forces (14 atoms, 585 three-phonon q-points): 5.3 min on 16 vCPUs (Intel Xeon).", "Together these used 7.6 vCPU-hours and 22 s of an H100."]}}